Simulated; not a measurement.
{"formula": "Ag13In2", "space_group": "P-1", "property": "plasma frequency and Fermi velocity", "method": {"name": "r²SCAN", "program": "The DFT code and BoltzTraP2 26.3.1", "known_error": "In our tests on 28 metals, its plasma frequencies missed the measured ones by 13% in the median and were mostly too high, most of all in the magnets Fe and FeSn, at 1.7 and 2.6 times the measured."}, "notes": ["BoltzTraP2 interpolated the bands from 9140 irreducible k-points. The sums over the Fermi surface are at 300 K, without spin–orbit coupling. The plasma frequency is Drude's, unscreened. All electrons are taken to have one mean free path λ, which isn't calculated. Correlations that make electrons heavier are left out."], "caution": "Some of these results are doubtful; see the notes after them.", "values": {"plasma_frequency_eV": 7.02, "rms_fermi_velocity_1e5_m_per_s": 11.4, "resistivity_times_mean_free_path_1e-16_ohm_m2": 11.9, "lowest_plasma_frequency_eV": 6.76, "highest_plasma_frequency_eV": 7.39, "resistivity_times_mean_free_path_along_best_axis_1e-16_ohm_m2": 10.7, "resistivity_times_mean_free_path_along_worst_axis_1e-16_ohm_m2": 12.9}, "structure": {"cell": {"a": 5.079, "b": 7.205, "c": 7.777, "alpha": 108.52, "beta": 96.31, "gamma": 89.59}, "sites": [["Ag", "1a", 0, 0, 0], ["Ag", "2i", 0.1361, 0.2683, 0.8023], ["Ag", "2i", 0.2011, 0.4035, 0.1953], ["Ag", "2i", 0.271, 0.5331, 0.6028], ["Ag", "2i", 0.334, 0.6661, 0.0007], ["Ag", "2i", 0.3968, 0.7981, 0.3989], ["Ag", "2i", 0.4656, 0.9335, 0.8039], ["In", "2i", 0.072, 0.1408, 0.3952]], "relaxed_in": "r²SCAN", "starting_structure": "a calculated one from the Alexandria database"}, "ground_state": {"method": "r²SCAN", "program": "dft", "energy_above_hull_meV_per_atom": 8, "magnetic_order": "none"}, "notes_on_the_results": {"notes": ["The plasma frequency is 7.39 eV at 26° from [110], 6.88 at 12° from the normal to the ab plane and 6.76 at 14° from [1−10], with a root mean square of 7.02. On their own k-mesh, these sums have 0.26 states per eV and atom at the Fermi level.", "The resistivity times λ is 10.7 × 10⁻¹⁶ Ω m² at 27° from [110], 12.4 at 16° from [101] and 12.9 at 21° from [1−1−1], with a harmonic mean of 11.9.", "These figures aren't quite converged: between the two densest k-meshes that were used, the lowest, the middle and the highest plasma frequency differ by 0.20, 0.27 and 0.18 eV, and their root mean square by 3%."]}, "run_times": {"this_property": ["r²SCAN single point with band energies, 31 runs (15 atoms, 180 k-points): from 23 s (bands at 152 k-points) to 56 s (bands at 538 k-points) on 16 vCPUs, summing to 21 min.", "BoltzTraP2, band interpolation and Boltzmann transport, 3 runs (15 atoms, 9 bands): from 13 s (152 irreducible k-points) to 32 s (1,090 irreducible k-points) on 4 vCPUs (AMD EPYC), summing to 64 s.", "BoltzTraP2, band interpolation and Boltzmann transport, 2 runs (15 atoms, 9 bands): 36 s (3,280 irreducible k-points) and 3.2 min (9,140 irreducible k-points) on 32 vCPUs (Intel Xeon).", "Together these used 7.6 vCPU-hours."]}}